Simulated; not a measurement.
{"formula": "Na2Pr4O2Cl9", "space_group": "P2_1/m", "property": "orbital make-up of the electronic states", "method": {"name": "r²SCAN, with Löwdin's projections of the states", "program": "our DFT code", "known_error": "In our tests on 61 crystals, our DFT code and VASP agreed within 0.05 eV on a centre and 1 point on a share nine times in ten, but another choice of orbitals often changes a share by 10 to 60% of itself, and typically moves a centre by 0.1 eV, or by 0.3 for an early metal's d and 0.7 for a metal's p."}, "notes": ["Our DFT code projects the states on free atoms' orbitals, made orthogonal by Löwdin's method, and our own script averages over energy, so counts and shares are approximate.", "A shell's centre is the mean energy of the middle 80% of its filled states, over all its element's atoms, and its marks are the means around their 10% and 90% points. Its count includes its share of the bonds, so a formally empty shell has one too.", "What a shell has below the lowest energy that is counted, as in the 2s bands of N, O and F, is left out, so its count can be short.", "Energies are from the valence-band top, and states are counted down to −12 eV. A shell may have gaps between its marks, so its centre is a mean and needn't be a level. Weight in a distant band can pull a mark far out, and the centre too.", "The shares of the highest filled and the lowest empty state are means over any states that are degenerate with them. Those within 0.3 eV can differ, since a flatter band nearby can outweigh that state.", "The rest of the states lies in shells that aren't named, such as most elements' outer s, or in no orbital, as between the atoms. Most metals' empty p shells aren't projected on, so their neighbours' counts and shares take in part of that weight.", "The d shell of Pr is wide enough to take in part of the neighbours' states, so its weight in the filled states can be too high.", "The remaining notes are on the crystal's structure and ground state.", "Pr is calculated as trivalent, with its 4f electrons held in the core, so their moment and levels are left out. Its PAW file is pslibrary's, regenerated with an added f projector that was set by agreement with VASP.", "Pr's filled 4f level can really lie above the anions' bands, and narrow the gap greatly.", "r²SCAN can choose the wrong magnetic order, or give one to a crystal that really has none."], "caution": "The crystal's structure or ground state is in some doubt; see the notes after the results.", "values": {"filled_shells": {"Pr 5d": {"electrons_per_atom": 1.4, "centre_eV": -5.82, "lower_mark_eV": -7.1, "upper_mark_eV": -1.0}, "O 2p": {"electrons_per_atom": 4.8, "centre_eV": -5.72, "lower_mark_eV": -6.9, "upper_mark_eV": -4.8}, "Cl 3p": {"electrons_per_atom": 5.5, "centre_eV": -5.81, "lower_mark_eV": -6.9, "upper_mark_eV": -4.8}}, "shares_within_0.3_eV_of_the_valence_band_top_percent": {"Pr 5d": 80, "Cl 3p": 6, "O 2p": 3, "the rest": 10}, "shares_within_0.3_eV_of_the_conduction_band_bottom_percent": {"Pr 5d": 86, "Cl 3p": 5, "O 2p": 1, "the rest": 8}, "shares_of_the_highest_filled_state_percent": {"Pr 5d": 79, "Cl 3p": 5, "O 2p": 4, "the rest": 11}, "shares_of_the_lowest_empty_state_percent": {"Pr 5d": 87, "Cl 3p": 5, "O 2p": 1, "the rest": 7}, "other_spins_edge_below_the_valence_band_top_eV": 4.4, "other_spins_edge_above_the_conduction_band_bottom_eV": 0.01, "top_and_bottom_have_opposite_spins": true}, "structure": {"cell": {"a": 8.238, "b": 11.588, "c": 9.291, "beta": 106.98}, "sites": [["Na", "4f", 0.2265, 0.0169, 0.4319], ["Pr", "2e", 0.3668, 0.25, 0.7801], ["Pr", "2e", 0.3883, 0.25, 0.1646], ["Pr", "4f", 0.278, 0.5473, 0.9543], ["O", "4f", 0.4467, 0.1191, 0.9856], ["Cl", "2e", 0.3188, 0.25, 0.4581], ["Cl", "2e", 0.7376, 0.25, 0.8574], ["Cl", "2e", 0.7615, 0.25, 0.2472], ["Cl", "4f", 0.0966, 0.0799, 0.684], ["Cl", "4f", 0.1027, 0.0961, 0.121], ["Cl", "4f", 0.5008, 0.5035, 0.7009]], "relaxed_in": "r²SCAN", "starting_structure": "a measured one from the Crystallography Open Database"}, "ground_state": {"method": "r²SCAN", "program": "our DFT code", "energy_above_hull_meV_per_atom": 34, "magnetic_order_without_4f_moments": "ferromagnetic", "kind_of_order_is_decided_in_this_method": false}, "notes_on_the_results": {"notes": ["The remaining notes are on the crystal's structure and ground state.", "The magnetic order is undecided, since a rougher run with opposed spins, which are slight within the atomic spheres, ended near or below parallel spins and wasn't followed up.", "Where a spin is spread over several atoms, as here, the gap in r²SCAN was typically about half of HSE06's in our tests."]}, "run_times": {"this_property": ["Our DFT code, r²SCAN single point with density of states (34 atoms, 48 k-points, 245-point k-mesh for the density of states, spin-polarised): 6.3 min on 16 vCPUs (AMD EPYC)."]}}